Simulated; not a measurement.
{"formula": "La(H2PO2)3", "space_group": "P-1", "property": "band gap under pressure", "method": {"name": "r²SCAN, from cells of slightly less and more volume with the shape and atoms relaxed, at 0 K", "program": "dft", "known_error": "In our tests of r²SCAN on nine mostly stiff crystals without moments, the gap's dE/d ln V was on average 1.0 eV from the measured one and its dE/dP 7 meV per GPa, though a soft crystal's error per GPa can be many times that."}, "notes": ["The remaining notes are on the crystal's structure and ground state.", "The gap in r²SCAN is typically 20 to 30% too narrow, by our tests."], "structure": {"cell": {"a": 6.783, "b": 7.097, "c": 8.862, "alpha": 82.21, "beta": 74.59, "gamma": 71.83}, "sites": [["La", "2i", 0.2288, 0.4203, 0.1441], ["H", "2i", 0.1241, 0.8469, 0.6756], ["H", "2i", 0.1551, 0.9366, 0.8975], ["H", "2i", 0.2927, 0.8232, 0.3349], ["H", "2i", 0.2966, 0.4121, 0.5577], ["H", "2i", 0.3334, 0.0917, 0.5604], ["H", "2i", 0.399, 0.1401, 0.8107], ["P", "2i", 0.1784, 0.2785, 0.5628], ["P", "2i", 0.2204, 0.7756, 0.802], ["P", "2i", 0.3969, 0.8624, 0.1792], ["O", "2i", 0.0166, 0.2873, 0.7191], ["O", "2i", 0.0951, 0.3086, 0.4165], ["O", "2i", 0.1245, 0.612, 0.893], ["O", "2i", 0.2814, 0.0651, 0.1198], ["O", "2i", 0.4271, 0.6875, 0.0834], ["O", "2i", 0.4601, 0.7159, 0.7403]], "relaxed_in": "r²SCAN", "starting_structure": "a measured one from the Crystallography Open Database"}, "values": {"gap_slope_with_pressure_meV_per_GPa": 111, "gap_slope_with_log_volume_eV": -3.28, "least_direct_gap_slope_with_log_volume_eV": -3.47, "hydrostatic_bulk_modulus_GPa": 29.4}, "ground_state": {"method": "r²SCAN", "program": "dft", "energy_above_hull_meV_per_atom": 48, "band_gap_eV": 5.53, "magnetic_order": "none"}, "notes_on_the_results": {"notes": ["With 2% less and more volume (steps of 0.02 in ln V), and the shape and atoms relaxed, the pressure changes by +0.62 and −0.55 GPa, which is a bulk modulus of 29.4 GPa. Each 1% of volume changes a by 0.30%, b by 0.22% and c by 0.50%, and the angles too.", "The r²SCAN gap changes by +64 meV when squeezed and by −67 meV when stretched, so dE/d ln V is −3.28 eV and dE/dP is 111.2 meV per GPa.", "The least direct gap changes by +69 meV when squeezed and by −70 meV when stretched, so its dE/d ln V is −3.47 eV and its dE/dP is 117.8 meV per GPa."]}, "run_times": {"this_property": ["r²SCAN relaxation in a fixed cell, 11 runs (32 atoms, 120 k-points): from 29 s (3 steps) to 56 s (6 steps) on 16 vCPUs (AMD EPYC), summing to 7.4 min.", "r²SCAN single point with band energies, 3 runs (32 atoms, 32 k-points, bands at 78 k-points): 14 to 17 s each on 16 vCPUs (AMD EPYC), summing to 47 s.", "Together these used 2.2 vCPU-hours."]}}